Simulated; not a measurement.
{"formula": "Fr3Mg2F7", "space_group": "I4/mmm", "property": "refractive index and optical absorption", "method": {"name": "r²SCAN with spin–orbit coupling, by independent particles, with the shift that would give HSE06's gap without the coupling, and without excitons, local fields or phonons", "program": "dft", "known_error": "In our tests it missed 15 measured gaps of compounds of Tl, Pb or Bi by 0.4 eV on average, mostly too low, and eight refractive indices were 4% too high."}, "notes": ["Each transition is smeared by 0.1 eV, which limits how well an onset is placed.", "The onsets rest on HSE06's gap, which is too narrow in such halides, and leave out excitons, which lower a real edge and so take back part of that error. In our tests on five, that gap lay from 1.5 eV under the measured edge of absorption to 0.3 above it.", "The remaining notes are on the crystal's structure and ground state.", "Nearly all the compounds of Fr from which the hull is built are copies of like elements' compounds, so a missing competing phase is likelier than usual.", "The gap of a halide in r²SCAN is typically 25 to 35% too narrow, by our tests.", "With spin–orbit coupling a gap in r²SCAN is usually too narrow, so it needn't be nearer the real one than the gap without."], "structure": {"cell": {"a": 4.243, "c": 23.793}, "sites": [["Fr", "2a", 0, 0, 0], ["Fr", "4e", 0, 0, 0.1862], ["Mg", "4e", 0, 0, 0.4114], ["F", "2b", 0, 0, 0.5], ["F", "4e", 0, 0, 0.3291], ["F", "8g", 0, 0.5, 0.0908]], "relaxed_in": "r²SCAN", "starting_structure": "a guess, made by putting other elements into another crystal's structure, with its cell estimated from like compounds, by learned potentials and a fit to DFT's volumes"}, "values": {"refractive_index_at_long_wavelengths": 1.59, "electronic_permittivity": 2.54, "refractive_index_at_589_nm": 1.61, "birefringence_at_long_wavelengths": 0.001, "birefringence_at_589_nm": 0.001, "abbe_number": 74, "onset_of_direct_absorption_at_1_per_μm_eV": 7.13, "onset_above_band_gap_eV": 0.18, "onset_of_direct_absorption_at_10_per_μm_eV": 8.28, "direct_absorption_at_589_nm_per_μm": 0, "efficiency_of_an_ideal_solar_cell_0.5_μm_thick_by_direct_absorption_percent": 0.0}, "ground_state": {"method": "r²SCAN", "program": "dft", "energy_above_hull_meV_per_atom": 48, "magnetic_order": "none"}, "notes_on_the_results": {"notes": ["Every transition is moved up by 0.91 eV, which without the coupling would make the least direct gap 7.58 eV, as in HSE06. The coupling narrows r²SCAN's least direct gap by 0.58 eV, to 6.08 eV, which the shift makes 7.00 eV. It narrows r²SCAN's band gap by 0.53 eV, and the same change turns the 7.48 eV in HSE06 into 6.95 eV.", "The polarisations' onsets lie close together: their spread, from where one reaches 1 per μm to where all do, is 0.06 eV.", "Up to 14 eV, the mean ε₂, smoothed by 0.1 eV, has a peak of 3.3 at 12.2 eV.", "Without the coupling, by the same functional and shift, absorption would reach 1 per μm at 7.60 eV, which is 0.12 eV above its band gap of 7.48 eV; the index at 589 nm would be 1.60; the Abbe number would be 79.6; a film's efficiency would be 0.0%.", "HSE06's own gap with the coupling is 6.78 eV, where this spectrum takes 6.95."]}, "run_times": {"this_property": ["r²SCAN single point (12 atoms, 49 k-points): 9 s on 4 vCPUs (Intel Xeon).", "HSE06 single point with band energies (12 atoms, 25 k-points, bands at 4 k-points): 29 s on 16 vCPUs (Intel Xeon).", "r²SCAN+SOC single point with band energies (12 atoms, 49 k-points, with a search for the band edges over many further k-points): 2.1 min on 16 vCPUs (Intel Xeon).", "r²SCAN+SOC single point with independent-particle optics (12 atoms, 147 k-points, 9,408-point k-mesh for the optics, 100 empty bands): 34 min on 32 vCPUs (Intel Xeon).", "r²SCAN single point with independent-particle optics (12 atoms, 147 k-points, 9,408-point k-mesh for the optics, 50 empty bands): 5.9 min on 16 vCPUs (Intel Xeon).", "r²SCAN single point with independent-particle optics (12 atoms, 100 k-points, 50 empty bands, k·p interpolation between the k-points): 4.7 min on 4 vCPUs (Intel Xeon).", "Together these used 21 vCPU-hours."]}}